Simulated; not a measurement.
{"formula": "ZnBeSe2", "space_group": "I-42d", "property": "a calculation that gave no result", "of": {"calculation": "a search for hops in a learned potential", "settings": {"ion": "Se", "by": "interstitial"}}, "method": {"name": "a search for hops in a learned potential, for the crystal as relaxed in r²SCAN", "program": "UPET 0.3.1, and the DFT code"}, "notes": ["The remaining notes are on the crystal's structure and ground state.", "The gap in r²SCAN is typically 20 to 30% too narrow, by our tests."], "structure": {"cell": {"a": 5.434, "c": 10.711}, "sites": [["Zn", "4a", 0, 0, 0], ["Be", "4b", 0, 0, 0.5], ["Se", "8d", 0.2815, 0.25, 0.125]], "relaxed_in": "r²SCAN", "starting_structure": "a calculated one, made by putting other elements into a structure from the Materials Project or the Crystallography Open Database and relaxing it with the learned potential PET-OMat"}, "ground_state": {"method": "r²SCAN", "program": "dft", "energy_above_hull_meV_per_atom": 10, "magnetic_order": "none"}, "notes_on_the_results": {"notes": ["No barrier is given for interstitial Se, since the learned potential PET-MAD lets the extra Se bond to another, as a neutral atom would and an ion wouldn't, so it may have missed the ion's own hops. So DFT had no sound path to calculate. The search ran in the learned potential PET-MAD, in a supercell of 64 atoms that repeats every 10.9 Å, with the crystal's lattice held. The interstitial and its saddles were then relaxed again in a cell of 320 atoms (20.2 Å), whose energies are given. The potential has no notion of charge. The interstitial can rest in several forms. Form A is a pair of Se atoms 2.36 Å apart that share one Se site. Form B, which is 0.02 eV higher, is a pair of Se atoms 2.33 Å apart that share one Se site. Form C, which is 0.18 eV higher, is a pair of Se atoms 2.31 Å apart that share one Se site. Form D, which is 0.23 eV higher, is a pair of Se atoms 2.30 Å apart that share one Se site. Energies are counted from the interstitial's lowest form. The interstitial's lowest hops are one from form A to form B, in which 3 atoms move together, by 1.24, 1.17 and 1.02 Å, with its saddle at 0.25 eV; one from form C to form D, of 0.78 Å, at 0.27 eV; one from form B to form B, in which 3 atoms move together, by 2.44, 1.02 and 1.02 Å, at 0.28 eV; one from form C to form C, in which 3 atoms move together, by 1.57, 1.23 and 1.23 Å, at 0.30 eV; one from form C to form D, in which 3 atoms move together, by 1.60, 1.33 and 1.23 Å, at 0.30 eV. Of 40 candidate hops, 21 were followed to a saddle, and 9 of those proved to be several hops in a row. The search dropped 10 of the 40 beforehand, for lying over about 5 eV halfway or for sliding to another resting place. As the potential relaxes them, without DFT, the hops that it followed to a saddle cross the crystal along a, or along a like direction in a separate row at 0.28 eV. That figure doesn't count as a value. Every barrier, place, length and energy here, but the perfect crystal's, comes from structures that the learned potential relaxed and DFT didn't. In the supercell the potential has 0.36 eV for the saddle that limits its own easiest path, and on the same structures, with no atom moved, a second potential, PET-OMat, has 0.29 eV."]}, "run_times": {"this_calculation": ["The learned potential PET-MAD, relaxations and nudged elastic bands for an interstitial's hops, then single points of the smaller cell in PET-OMat (65 atoms, at least 21 paths, minima and saddles relaxed again with 321 atoms): 28 min on 16 vCPUs (AMD EPYC)."]}}